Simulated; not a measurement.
{"formula": "NaYP2O7", "space_group": "P2_1", "property": "band gap", "method": {"name": "HSE06, without phonons or spin–orbit coupling, but for the values that name the coupling", "program": "dft"}, "notes": ["Coordinates of k are in the reciprocal axes of the conventional cell."], "values": {"band_gap_eV": 7.28, "gap_type": "indirect, but nearly direct", "valence_top_at": "zone-boundary point k = (0.5, 0, −0.5)", "conduction_bottom_at": "Γ", "least_direct_gap_eV": 7.3, "least_direct_gap_at": "Γ", "band_gap_with_spin_orbit_eV": 7.28}, "structure": {"cell": {"a": 7.081, "b": 5.326, "c": 8.679, "beta": 110.75}, "sites": [["Na", "2a", 0.1647, 0, 0.0526], ["Y", "2a", 0.2069, 0.5043, 0.7518], ["P", "2a", 0.1262, 0.5266, 0.3141], ["P", "2a", 0.4498, 0.478, 0.1887], ["O", "2a", 0.0233, 0.7451, 0.2018], ["O", "2a", 0.035, 0.2798, 0.2326], ["O", "2a", 0.1264, 0.5599, 0.4865], ["O", "2a", 0.2872, 0.5614, 0.0288], ["O", "2a", 0.3581, 0.1304, 0.7675], ["O", "2a", 0.3599, 0.5322, 0.3321], ["O", "2a", 0.4888, 0.1965, 0.1903]], "relaxed_in": "r²SCAN", "starting_structure": "a measured one from the Crystallography Open Database"}, "ground_state": {"method": "r²SCAN", "program": "dft", "energy_above_hull_meV_per_atom": 21, "band_gap_eV": 6.15, "magnetic_order": "none"}, "notes_on_the_results": {"notes": ["Spin–orbit coupling doesn't change the gap in r²SCAN on this structure, and so is taken not to change HSE06's."], "on_the_method": {"known_error": "In our tests on 19 crystals other than halides to which it gave over 6 eV, HSE06 missed the measured gap, mostly an edge of absorption, by 0.65 eV on average, and was usually too narrow."}}, "run_times": {"this_property": ["HSE06 single point with band energies (22 atoms, 18 k-points, bands at 6 k-points): 26 s on 16 vCPUs (AMD EPYC).", "r²SCAN+SOC single point with band energies (22 atoms, 36 k-points, with a search for the band edges over many further k-points): 80 s on 16 vCPUs (AMD EPYC).", "Together these used 28 vCPU-minutes.", "Of these, the runs added for a study of the band edges with spin–orbit coupling (methods run: r²SCAN+SOC) used 21 vCPU-minutes.", "A calculation may also rest on runs that weren't added for it."]}}